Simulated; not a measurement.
{"formula": "TaW", "space_group": "Pm-3m", "property": "dilute substitutional solute", "of": {"solute": "Rh"}, "method": {"name": "r²SCAN supercell, relaxed in a fixed cell and corrected for its strain", "program": "dft", "known_error": "In pure non-magnetic metals, plain r²SCAN missed 22 measured heats of solution by 0.13 eV on average and up to 0.5, 32 changes of volume by 0.6 Å³ and up to 3.8, with transition metals' the worst, and 18 bindings with a vacancy by 0.07 eV and up to 0.2, and all three heats at saturation were 0.3 to 0.7 eV too high; no compound was checked."}, "notes": ["One atom of Rh took the place of one of W or Ta in a supercell of 54 atoms that repeats every 9.7 Å, and the atoms were relaxed in the fixed cell. Each of two unlike sites was calculated.", "The values leave out spin–orbit coupling."], "values": {"replaces": "W", "heat_of_solution_from_its_element_eV": -1.53, "chemical_potential_of_the_replaced_atom_for_that_heat_from_its_element_eV": -0.18, "heat_of_solution_at_saturation_eV": -0.15, "change_of_volume_Å3_per_solute_atom": -2.2, "strongest_binding_with_a_neighbouring_vacancy_that_is_not_rare_at_that_chemical_potential_eV": 0.31, "that_vacancy_is_of": "W"}, "structure": {"cell": {"a": 3.227}, "sites": [["Ta", "1a", 0, 0, 0], ["W", "1b", 0.5, 0.5, 0.5]], "relaxed_in": "r²SCAN", "starting_structure": "a calculated one from the Open Quantum Materials Database"}, "ground_state": {"method": "r²SCAN", "program": "dft", "energy_above_hull_meV_per_atom": 9, "magnetic_order": "none"}, "notes_on_the_results": {"notes": ["Its heat of solution on W is −1.53 eV, counted from fcc Rh (space group Fm-3m), so dissolving it gives off heat. That is for the growth of the host that favours the solute most, with a chemical potential, counted from the element at 0 K, of −0.18 eV for W, in equilibrium with solid Ta₂W from Alexandria and solid Ta₄W₅ (structure by analogy). The heat would be 0.14 eV on Ta, in the growth that favours each. At saturation the heat on W is −0.15 eV, with chemical potentials, counted from the elements at 0 K, of −1.37 eV for Rh and −0.18 eV for W, in equilibrium with solid Ta₂W from Alexandria, solid Ta₄W₅ (structure by analogy) and solid Ta₃Rh (structure by analogy). That heat depends on how stable solid Ta₂W, solid Ta₄W₅ and solid Ta₃Rh really are, for which only a predicted structure was used. With little or no cost even then, it may dissolve far beyond the dilute limit, or form a compound that isn't listed.", "With the Rh on W, relaxing moves the nearest atoms: 8 Ta by under 0.01 Å; 6 W by 0.01 Å inwards. The Rh stays on the site, and as nearest neighbours has 8 Ta at 2.80 Å and 6 W at 3.22 Å. By the cell's stress and the host's bulk modulus, each atom of Rh would shrink the crystal by 2.2 Å³, or 13% of a mean atom's volume. The Rh has next to no moment.", "On Ta the Rh would change the volume by −4.3 Å³, and has 8 W at 2.78 Å and 6 Ta at 3.21 Å.", "Its binding energy with a vacancy of W at 3.23 Å is 0.31 eV, so they attract. There the Rh, which is on W, moves 0.01 Å away from the empty site. With other neighbours it is 0.07 eV for Ta at 2.79 Å. Each is counted from the solute and the vacancy in cells of their own, with every cell corrected for its strain. A lone vacancy takes 3.03 eV on W and 5.02 eV on Ta, in the growth for which the heat of solution is given. A kind that takes over 0.3 eV more than the cheapest is rare, and its binding doesn't count.", "No site between the atoms was calculated. Each cell was relaxed again after the Rh, or a lone vacancy's neighbour, had been pushed 0.3 Å off its place, so that no symmetry could hold it. That gained no more than 0.02 eV. A lower form may still have been missed. Zero-point motion and the entropy of vibrations are left out.", "The remaining notes are on the crystal's structure and ground state.", "The crystal lies 9 meV per atom above another structure of this formula, one from OQMD in space group Imma."]}, "run_times": {"this_property": ["Choice of a supercell: 4 s on 16 vCPUs (AMD EPYC).", "r²SCAN single point, 3 runs (2 atoms, 6,912 k-points): 8 to 10 s each on 4 vCPUs (Intel Xeon), summing to 28 s.", "r²SCAN single point, 14 runs: from 23 s (54 atoms, 3×3×3 k-mesh, spin-polarised) to 2.2 min (53 atoms, 256 k-points) on 16 vCPUs (Intel Xeon), summing to 16 min.", "r²SCAN relaxation in a fixed cell, 18 runs (3×3×3 k-mesh): from 10 s (54 atoms, 4 steps) to 4.0 min (53 atoms, 7 steps) on 16 vCPUs, summing to 21 min.", "Together these used 9.9 vCPU-hours.", "Its runs, timed or not, include those on the perfect crystal, but not any shared ones behind its elements' energies and its competing phases."]}}